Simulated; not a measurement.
{"formula": "RhPd2Pt8", "space_group": "C2/m", "property": "magnetic ground state among collinear orders", "method": {"name": "r²SCAN", "program": "dft", "known_error": "On metals with no moment on V to Ni or in an f shell in our tests, it told rightly whether a magnet has a net moment or is an antiferromagnet in 4 of 7, gave moments to 7 of 18 that have no magnetic order, and made weak magnets' moments several times too large. Its competing phases and elements may have used any of our builds. Put on one zero, their energies agreed within 0.13 meV per atom in nine of ten, but about one magnetic run in fifty ended in another state."}, "notes": ["The moments are spins alone, and a site's is that within a sphere whose radius is about 0.4 of its atom's shortest bond.", "A label such as Pt1 counts that element's sites, in the structure's order.", "The values with spin–orbit coupling rest on a further run, with no atom moved and the spins started along c. All the others leave it out.", "The magnetic orders were compared without spin–orbit coupling, which is strong on Rh, and can change which is lowest.", "r²SCAN can give a metal moments that are too large, or that the real one lacks, and can choose the wrong order."], "caution": "Some of these results are doubtful; see the notes after them.", "structure": {"cell": {"a": 14.179, "b": 3.914, "c": 6.209, "beta": 105.14}, "sites": [["Rh", "2a", 0, 0, 0], ["Pd", "4i", 0.2738, 0, 0.3657], ["Pt", "4i", 0.0901, 0, 0.448], ["Pt", "4i", 0.1812, 0, 0.9101], ["Pt", "4i", 0.365, 0, 0.8218], ["Pt", "4i", 0.4544, 0, 0.2723]], "relaxed_in": "r²SCAN", "starting_structure": "a calculated one from the Alexandria database"}, "values": {"magnetic_order": "ferromagnetic", "kind_of_order_is_decided_in_this_method": true, "net_moment_μB_per_formula_unit": 4.67, "magnetisation_T": 0.33, "site_moments_μB": {"Rh": 1.08, "Pd": 0.31, "Pt1": 0.37, "Pt2": 0.37, "Pt3": 0.43, "Pt4": 0.39}, "spin_polarisation_at_fermi_level_percent": -15, "with_spin_orbit": {"sizes_of_spin_moments_μB": {"Rh": 0.75, "Pd": 0.16, "Pt": 0.22}, "net_spin_moment_μB_per_formula_unit": 2.73}, "without_it_on_the_same_k_points": {"sizes_of_spin_moments_μB": {"Rh": 1.06, "Pd": 0.31, "Pt": 0.38}, "net_spin_moment_μB_per_formula_unit": 4.6}, "list_of_orders": [{"order": "parallel spins", "energy_meV_per_magnetic_atom": 0}, {"order": "spins opposed in none of the Rh–Rh pairs at 3.91 Å, all of the Pt3–Pt3 pairs at 4.81 Å and none at 4.86 Å (0.6 μB on Rh and 0.2 μB on only half of the Pt)", "energy_meV_per_magnetic_atom": 55}, {"order": "spins opposed in none of the Rh–Rh pairs at 3.91 Å, none of the Pt3–Pt3 pairs at 4.81 Å and all at 4.86 Å (0.8 μB on Rh and 0.2 μB on only half of the Pt)", "energy_meV_per_magnetic_atom": 56}]}, "ground_state": {"method": "r²SCAN", "program": "dft", "energy_above_hull_meV_per_atom": 7}, "notes_on_the_results": {"notes": ["By their coarse meshes of k-points, the list's energies can be several meV off.", "The polarisation is averaged over about 0.1 eV, and is negative since it favours the minority spin.", "This is the lowest state found from 26 collinear starts. The list's distances and energies, per Rh, are from rougher runs with fewer k-points, on the structure relaxed from parallel spins. Most of the moment lies outside the spheres of the atoms that count as magnetic, so these energies aren't couplings between those atoms' spins. The list leaves out further states, from +58 up."]}}